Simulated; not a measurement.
{"subject": "Diffusion of one Co adatom on Al(111) with Sb in a quarter of its top layer", "series": ["Adatoms on Al(111) with Sb in a quarter of its top layer, in which the adatom changes", "Co adatoms on Al(111), with a solute in a quarter of its top layer, in which the solute changes"], "substrate": "The cell has Al₆₀Sb₄ and one adatom, in 11.28 × 11.28 Å at 60°, and is 22.4 Å high. It was cut from the fcc crystal (a = 3.990 Å in r²SCAN+rVV10), with close-packed rows along x, and its lowest 32 atoms are held. The added element's arrangement is a chosen model, p(2×2), and wasn't compared with others, such as mixed, clustered or misfitted ones. The clean slab was relaxed in each semilocal method, also from one random shake, which found nothing lower by over 0.02 eV. No other reconstruction was tried, whatever the real face does.", "method": {"r²SCAN+rVV10": "Plane-wave PAW in the DFT code, with a cutoff of 510 eV (the middle of a smooth one), 3 × 3 k-points centred on Γ, Gaussian smearing of 0.15 eV extrapolated to zero, and a dipole correction. Spin is collinear, with a free moment. Each site and saddle is converged to 0.03 eV/Å on DFT's own forces, and each saddle's DFT curvature along its path is negative or nearly zero, unless a doubt says otherwise. Forces had an SCF tolerance of 1e-6 eV an atom, which is looser than the default. Each energy had the default, and the program's search for lower electronic states.", "PBEsol": "Converged in the same way at its own lattice constant (+0.6%), with a cutoff of 420 eV. Its points began at r²SCAN+rVV10's, and it had no search of its own for other sites or paths.", "RPBE": "Converged in the same way at its own lattice constant (+1.9%), with a cutoff of 420 eV. Its points began at r²SCAN+rVV10's, and it had no search of its own for other sites or paths.", "search": "The learned potential PET-OMat-S v1.0.0, corrected to this case's 12 r²SCAN+rVV10 points, proposed the structures. From 8 unlike places it found 0 sites and traced 0 paths between sites. Exchange with the surface's atoms isn't covered. Every energy here is DFT's, but which sites a saddle joins, and the stability of each point in other directions, rest on that corrected potential.", "left_out": "The energies have no zero-point or thermal part, and no spin–orbit coupling. The cell is neutral, and the surface has no defects but those named."}, "known_errors": ["No measurement on a strained, capped, alloyed or partly covered metal was compared. Against 87 measured barriers on flat faces, mostly of metals, r²SCAN+rVV10's median error is 26% (0.08 eV), more often too high than too low, which misses our mark of 20%. Between cases that share an adatom or a substrate and differ by over 0.1 eV, it has the right order in 169 of 186 pairs, with a mean error of 47% of the mean difference. The measurements have errors too, and those of different laboratories sometimes differ severalfold. On the 67 that all three have, the median errors are 25% in r²SCAN+rVV10, 26% in PBEsol and 19% in RPBE.", "Against 26 measured adsorption energies of metal atoms, nearly all on metals, r²SCAN+rVV10's median error is 26% (0.53 eV; always guessing the measured median gives 15%), and it binds too strongly in 21. That misses our mark of 10%.", "A harder search from other starts, begun on another potential, was made for 24 random cases of this sort. It changed none of 31 barriers by over 0.03 eV, and 2 more had a value in only one of the searches. Rearranged structures are only met by chance, and it met one over 0.1 eV below the usual search's lowest in 1 of those cases. In one its lowest site was 1.6 eV (20%) higher.", "In 15 random cases on flat metals, two more layers with a finer k-mesh and more vacuum changed barriers by a mean of 0.01 eV (2% of their mean size) and at most 0.03 eV, and adsorption energies by a mean of 0.04 eV (1% or less of their mean size) and at most 0.14 eV. In 1 case the larger cell gave no barrier. In one more the two cells' lowest sites were unlike structures, 2.8 eV apart.", "In 11 random cases on flat metals, a wider cell changed barriers by a mean of 0.01 eV (3% of their mean size) and at most 0.07 eV, and adsorption energies by a mean of 0.04 eV (1% of their mean size) and at most 0.11 eV. In one more the two cells' lowest sites were unlike structures, 1.1 eV apart."], "meanings": "An adsorption energy is from the clean slab and the free atom, and is negative where the atom binds. A barrier for hopping is the highest saddle on the lowest route that was found from the adatom's lowest site to a copy of it, less that site's energy. A structure counts as rearranged, and not as a site, if an atom of the slab has left its place, or if the adatom lies over 2 Å below where it would touch the slab from above (by covalent radii).", "doubts": ["Some of these results are doubtful; see the notes after them."], "energies_eV": {"adsorption energy in the rearranged structure": {"r²SCAN+rVV10": -6.256, "PBEsol": -7.11, "RPBE": -6.003}}, "not_found": ["r²SCAN+rVV10 has no barrier for hopping in the easiest direction, as the starts that were followed sank or reacted on the learned potential. That is no proof that DFT has no site on the surface."], "agreement_between_methods": ["They agree on the sign of each energy that more than one of them gives."], "sites_and_saddles_in_r²SCAN+rVV10": {"rearranged structure": {"nearest_neighbours_A": "1 Al at 2.36, 2 Al at 2.41, 2 Al at 2.44, 1 Al at 2.53, 1 Al at 2.55, 1 Sb at 2.62", "height_over_the_clean_slab's_outermost_atom_A": -1.39, "most_displaced_atom_of_the_slab": "Sb, by 1.65 Å, with its neighbours 1 Co at 2.62, 1 Al at 2.82, 1 Al at 2.83, 1 Al at 2.84, 2 Al at 3.05 Å", "adatom's_Hirshfeld_moment_muB": 0.0, "change_in_the_work_function_eV": 0.01, "atoms_around_the_adatom_A": "Co 0.00 0.00 0.00; Al 0.96 -0.92 -1.95; Al 0.90 2.21 0.34; Al -1.85 1.46 0.54; Al -0.51 1.45 -1.89; Al 0.88 -2.24 0.40; Al 2.50 0.01 0.36; Al -1.85 -0.97 -1.47; Sb -1.73 -1.17 1.58; Al 2.40 1.59 -1.87; Al -0.53 -3.35 -1.93; Al -3.34 1.43 -1.80"}}, "clean_surface": {"work_function_eV": {"r²SCAN+rVV10": 4.43, "PBEsol": 4.37, "RPBE": 4.22}}, "free_atom": {"moment_muB": {"r²SCAN+rVV10": 3.0, "PBEsol": 3.0, "RPBE": 3.0}}, "notes_on_the_results": {"doubts": ["At the rearranged structure an atom far from the adatom has moved by 1.6 Å, so its energy probably depends on the cell's size."]}, "run_times": ["r²SCAN+rVV10 relaxation of a bulk metal in the DFT code (1 atoms): 7 s on 8 vCPUs (AMD EPYC).", "r²SCAN+rVV10 relaxation of a clean slab (64 atoms): 95 s on 16 vCPUs (AMD EPYC).", "search for sites and paths on the learned potential PET-OMat-S v1.0.0 (65 atoms): 71 s on 8 vCPUs (AMD EPYC).", "r²SCAN+rVV10 single points that steer the search in the DFT code, 5 runs (65 atoms): 13 to 27 s each on one H100.", "search for sites and paths on the learned potential PET-OMat-S v1.0.0, corrected to the DFT points so far, 3 runs (65 atoms): 33 to 394 s each on 8 vCPUs (AMD EPYC, Intel Xeon).", "r²SCAN+rVV10 points that settle a minimum, and its search for lower states, in the DFT code (65 atoms): 32 s on one H100.", "r²SCAN+rVV10 single point of a clean slab, with the search for lower states, in the DFT code (64 atoms): 16 s on one H100.", "r²SCAN+rVV10 states of a free atom in the DFT code (1 atoms): 152 s on 8 vCPUs (AMD EPYC).", "PBEsol relaxation of a bulk metal in the DFT code (1 atoms): 5 s on 8 vCPUs (AMD EPYC).", "PBEsol relaxation of a clean slab, 2 runs (64 atoms): 8 to 15 s each on one H100.", "PBEsol single point of a clean slab, with the search for lower states, in the DFT code (64 atoms): 14 s on one H100.", "PBEsol states of a free atom in the DFT code (1 atoms): 26 s on 8 vCPUs (AMD EPYC).", "PBEsol points that settle a minimum, and its search for lower states, in the DFT code (65 atoms): 26 s on one H100.", "RPBE relaxation of a bulk metal in the DFT code (1 atoms): 6 s on 8 vCPUs (AMD EPYC).", "RPBE relaxation of a clean slab, 2 runs (64 atoms): 12 to 14 s each on one H100.", "RPBE single point of a clean slab, with the search for lower states, in the DFT code (64 atoms): 16 s on one H100.", "RPBE states of a free atom in the DFT code (1 atoms): 30 s on 8 vCPUs (AMD EPYC).", "RPBE points that settle a minimum, and its search for lower states, in the DFT code (65 atoms): 29 s on one H100."]}